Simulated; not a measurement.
{"formula": "Cs2SrHg2I6", "space_group": "C2/m", "property": "relaxed structure and formation energy", "method": {"name": "r²SCAN+rVV10", "program": "dft"}, "notes": ["A learned potential took the relaxation's first steps, and DFT finished it. No distortion of lower symmetry was looked for, except any that an order of spins or orbitals brings, so the crystal may be unstable against one.", "The values with spin–orbit coupling rest on a further run, with no atom moved. All the others leave it out.", "The hull is built from a list of measured and predicted phases of these elements, in the same method. Most of those were relaxed by a learned potential and then loosely by DFT, which in a few left the potential's cell as it was.", "A label such as I1 counts that element's sites, in the structure's order.", "The formation energy is relative to bcc Cs, fcc Sr (ferromagnetic in r²SCAN+rVV10, unlike the real metal; the moments lower that metal by about 8 meV per Sr atom), solid Hg and solid I₂.", "Our list of phases has no other structure of this formula, so none was compared.", "The gap of a halide in r²SCAN+rVV10 is typically 25 to 35% too narrow, by our tests."], "structure": {"cell": {"a": 13.719, "b": 8.753, "c": 9.411, "beta": 115.71}, "sites": [["Cs", "4i", 0.208, 0, 0.6893], ["Sr", "2a", 0, 0, 0], ["Hg", "4i", 0.4609, 0, 0.105], ["I", "4i", 0.262, 0, 0.1364], ["I", "8j", 0.0526, 0.2277, 0.309]], "relaxed_in": "r²SCAN+rVV10", "before_relaxation": {"source": "a calculated one from the Alexandria database", "space_group": "C2/m", "cell": {"a": 14.032, "b": 9.154, "c": 9.678, "beta": 114.76}, "sites": [["Cs", "4i", 0.2031, 0, 0.6751], ["Sr", "2a", 0, 0, 0], ["Hg", "4i", 0.4609, 0, 0.1055], ["I", "4i", 0.2563, 0, 0.1159], ["I", "8j", 0.0474, 0.2251, 0.2947]]}}, "values": {"formation_energy_eV_per_atom": -1.233, "energy_above_hull_meV_per_atom": 71, "cohesive_energy_eV_per_atom": 2.48, "band_gap_eV": 1.85, "gap_is_direct": false, "least_direct_gap_eV": 2.22, "density_g_per_cm3": 4.95, "volume_Å3_per_atom": 46.28, "magnetic_order": "none", "formation_energy_with_spin_orbit_eV_per_atom": -1.224, "band_gap_with_spin_orbit_eV": 1.81, "least_direct_gap_with_spin_orbit_eV": 2.17, "dimensions_of_bonding": 3, "is_polar": false, "nearest_neighbours_Å": {"Hg–Hg": 2.63, "Hg–I": 2.87, "Sr–I": 3.25, "Cs–I": 3.84}, "neighbours": {"Cs": "9 I (7 at 3.84 to 4.10 and 2 at 4.63 Å) and 2 Hg at 3.95 and 4.09 Å", "Sr": "6 I (2 at 3.25 and 4 at 3.34 Å) [SrI₆ octahedron, angles 73 to 107°]", "Hg": "1 Hg at 2.63 Å and 3 I (1 at 2.87 and 2 at 2.97 Å) [HgI₃, with angles of 95 and 106°]", "I1": "1 Hg at 2.87 Å, 1 Sr at 3.25 Å and 3 Cs (1 at 3.94 and 2 at 4.63 Å)", "I2": "1 Hg at 2.97 Å, 1 Sr at 3.34 Å and 3 Cs (1 at 3.84, 1 at 4.05 and 1 at 4.10 Å)"}, "lowest_mixture_of_other_formulas": [{"formula": "Cs3HgI5", "space_group": "Pbca", "share_of_atoms": 0.409, "formation_energy_eV_per_atom": -1.335, "structure_is_from": "the Materials Project"}, {"formula": "CsSr2I5", "space_group": "P2_1/c", "share_of_atoms": 0.364, "formation_energy_eV_per_atom": -1.937, "structure_is_from": "the Materials Project"}, {"formula": "HgI", "space_group": "I4/mmm", "share_of_atoms": 0.182, "formation_energy_eV_per_atom": -0.295, "structure_is_from": "the Materials Project"}, {"formula": "Hg", "share_of_atoms": 0.045}], "energy_above_that_mixture_meV_per_atom": 71}, "notes_on_the_results": {"notes": ["Through its 6 I, Sr shares corners with 6 Hg. Through its 3 I, Hg shares corners with 3 Sr. That count leaves out Cs.", "No moments survive from a start with parallel spins.", "The band gap is indirect, from the zone-boundary point k = (0.5, 0.5, −0.5) to a point near k = (0.41, 0, −0.24). The least direct gap lies at the zone-boundary point k = (0.5, 0.5, −0.5). Here k is in the reciprocal axes of the conventional cell."], "on_the_method": {"known_error": "On compounds with a large volume per atom in our tests, it missed measured formation enthalpies by 0.06 eV per atom and volumes by 1.7% on average. Its competing phases and elements may have used any of our builds. Put on one zero, their energies agreed within 0.13 meV per atom in nine of ten, but about one magnetic run in fifty ended in another state."}}, "run_times": {"relaxation_and_ground_state": ["The learned potential PET-MAD, first guess at the structure, which DFT may not use (11 atoms): 11 s on 4 vCPUs (Intel Xeon).", "r²SCAN+rVV10 single point, 2 runs (11 atoms): 11 s (16 k-points) and 30 s (24 k-points, spin-polarised) on 4 vCPUs (Intel Xeon).", "r²SCAN+rVV10 relaxation, 2 runs (11 atoms): 17 s (72 k-points, 2 steps) and 18 s (24 k-points, 8 steps) on 16 vCPUs (Intel Xeon).", "r²SCAN+rVV10 single point with band energies, 2 runs (11 atoms, 24 k-points): 14 s (bands at 61 k-points) and 24 s (bands at 52 k-points) on 16 vCPUs (Intel Xeon).", "r²SCAN+rVV10 single point with band energies (11 atoms, 24 k-points, bands at 15 k-points): 23 s on 4 vCPUs (Intel Xeon).", "r²SCAN+rVV10+SOC single point with band energies (11 atoms, 16 k-points, bands at 11 k-points): 32 s on 16 vCPUs (Intel Xeon).", "Together these used 33 vCPU-minutes."]}}